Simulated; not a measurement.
{"formula": "Ca2W2N5", "space_group": "C2/m", "property": "Bader charges", "method": {"name": "r²SCAN, with Bader's analysis of the density", "program": "our DFT code", "known_error": "In our tests on over 100 crystals, our DFT code's and VASP's mean charges of an element differed by 0.01 e in the median, and by about 0.3 e at most, in perchlorates, where our DFT code's match a calculation with all the electrons."}, "notes": ["Sites are numbered by element in the order of the structure's list, and are given only where an element's atoms differ by 0.05 e or more.", "A Bader charge is not an oxidation state: in a salt it's usually smaller, and in an alloy it also counts how the atoms share the space.", "Our own script averages the atoms' charges, and gives any maximum of the density on a bond between two like atoms of a non-metal or metalloid to those atoms.", "Electrons between the atoms, as in an electride, count as an atom's unless the density has a maximum there.", "The values leave out spin–orbit coupling."], "values": {"mean_charges_e": {"Ca": 1.52, "W": 2.35, "N": -1.55}, "charges_of_unlike_sites_e": {"N1": -1.64, "N2": -1.46, "N3": -1.59}, "mean_basin_volumes_Å3": {"Ca": 12.9, "W": 11.9, "N": 16.3}}, "structure": {"cell": {"a": 12.328, "b": 3.692, "c": 5.834, "beta": 99.97}, "sites": [["Ca", "4i", 0.4243, 0, 0.6902], ["W", "4i", 0.1456, 0, 0.8934], ["N", "2a", 0, 0, 0], ["N", "4i", 0.1132, 0, 0.5854], ["N", "4i", 0.3205, 0, 0.9852]], "relaxed_in": "r²SCAN", "starting_structure": "a calculated one from the Alexandria database"}, "ground_state": {"method": "r²SCAN", "program": "our DFT code", "energy_above_hull_meV_per_atom": 66, "magnetic_order": "none"}, "run_times": {"this_property": ["Our DFT code, r²SCAN single point with Bader charges (9 atoms, 756 k-points): 10 s on 16 vCPUs (AMD EPYC)."]}}